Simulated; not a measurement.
{"formula": "C20H24CuN18O8", "space_group": "P-1", "property": "vacancy", "of": {"defect": "Cu vacancy", "charge": 0}, "method": {"name": "r²SCAN+rVV10 supercell, relaxed in a fixed cell", "program": "dft", "known_error": "In 25 pure metals the vacancy's energy was 0.3 eV from the measured one on average and up to 1.1 eV off, and five vacancies other than O's in compounds with a gap were 0.2 to 1.1 eV too low; no alloy or metallic compound was checked, and of magnetic compounds only two oxides, whose O vacancies were 0.3 and 0.9 eV too high."}, "notes": ["Only the neutral defect was calculated, though in a crystal with a gap a charged one may cost less.", "The remaining notes are on the crystal's structure and ground state.", "Without a U, the gap in r²SCAN+rVV10 of a compound with moments on an open d shell can be several times too narrow.", "r²SCAN+rVV10 can choose the wrong magnetic order, or give one to a crystal that really has none."], "caution": "Some of these results are doubtful; see the notes after them.", "values": {"formation_energy_with_its_atom_put_in_its_element_eV": null, "element_as": null, "change_of_net_moment_muB": null}, "structure": {"cell": {"a": 7.737, "b": 9.461, "c": 10.692, "alpha": 76.54, "beta": 67.53, "gamma": 71.57}, "sites": [["Cu", "1a", 0, 0, 0], ["C", "2i", 0.1268, 0.5048, 0.6436], ["C", "2i", 0.1617, 0.3778, 0.5845], ["C", "2i", 0.2056, 0.6234, 0.5667], ["C", "2i", 0.2335, 0.8099, 0.1796], ["C", "2i", 0.2769, 0.3685, 0.4485], ["C", "2i", 0.3029, 0.2368, 0.3816], ["C", "2i", 0.3252, 0.613, 0.4312], ["C", "2i", 0.3619, 0.485, 0.3732], ["C", "2i", 0.4014, 0.8426, 0.821], ["C", "2i", 0.4189, 0.7364, 0.3472], ["O", "2i", 0.0637, 0.2399, 0.9252], ["O", "2i", 0.2255, 0.5497, 0.9212], ["O", "2i", 0.3058, 0.4792, 0.1046], ["O", "2i", 0.3774, 0.3184, 0.966], ["N", "2i", 0.1707, 0.9402, 0.1124], ["N", "2i", 0.2108, 0.9651, 0.7072], ["N", "2i", 0.2099, 0.0474, 0.1536], ["N", "2i", 0.2237, 0.9256, 0.8341], ["N", "2i", 0.3027, 0.4497, 0.9976], ["N", "2i", 0.2945, 0.9864, 0.2425], ["N", "2i", 0.3101, 0.838, 0.2606], ["N", "2i", 0.373, 0.9092, 0.6194], ["N", "2i", 0.4943, 0.8323, 0.6886], ["H", "2i", 0.0431, 0.6863, 0.0205], ["H", "2i", 0.0399, 0.5094, 0.7502], ["H", "2i", 0.1021, 0.2845, 0.6453], ["H", "2i", 0.1762, 0.249, 0.9396], ["H", "2i", 0.1782, 0.7226, 0.6127], ["H", "2i", 0.2277, 0.7006, 0.1689], ["H", "2i", 0.2346, 0.2717, 0.3032], ["H", "2i", 0.2421, 0.1494, 0.4555], ["H", "2i", 0.4265, 0.8078, 0.4105], ["H", "2i", 0.4586, 0.4759, 0.2688], ["H", "2i", 0.4662, 0.791, 0.8998], ["H", "2i", 0.4364, 0.3095, 0.7211]], "relaxed_in": "r²SCAN+rVV10", "starting_structure": "a measured one from the Crystallography Open Database"}, "ground_state": {"method": "r²SCAN+rVV10", "program": "dft", "energy_above_hull_meV_per_atom": 383, "magnetic_order": "ferromagnetic", "kind_of_order_is_decided_in_this_method": false}, "notes_on_the_results": {"notes": ["Those differ slightly, which adds to the error of any difference between the runs, and can by itself fail a check.", "Its energy isn't settled. Of the 93 atoms over 5.0 Å away, it moves 30 by more than the 0.5 Å that is allowed. The largest such move is H's 2.37 Å, so the supercell may be too small for it, or the crystal unstable. It changes the moments of atoms over 5.0 Å away by up to 0.3 μB, so the supercell has left the crystal's magnetic state. In a supercell of 142 atoms that repeats every 10.2 Å, the calculation gave 4.33 eV for the vacancy, against fcc Cu (space group Fm-3m). That is after 0.36 eV was taken off, by an estimate, for electrons or holes that crowd the bands. The cell's net moment changed by +1.00 μB. A lone vacancy's energy in this crystal may be very different, so nothing here counts as a value. A learned potential (PET-OMat) finds the crystal itself ready to distort, which may be its own error, so DFT started from the undistorted crystal. Other minima weren't looked for, and one may be lower.", "The remaining notes are on the crystal's structure and ground state.", "Its volume ends 5% smaller than in the measured structure from which it began. The calculation leaves out thermal and zero-point expansion.", "The magnetic order is undecided, since the lowest states are too close to rank with confidence. The spins lie 7.7 Å or more apart and hardly couple, so they would be paramagnetic at all but the lowest temperatures."]}, "run_times": {"this_property": ["Choice of a supercell: 1 s on 16 vCPUs (Intel Xeon).", "The learned potential PET-OMat, relaxations of a supercell with a vacancy (141 atoms, 1 defect position): 3.8 min on 16 vCPUs (Intel Xeon).", "r²SCAN+rVV10 relaxation in a fixed cell (141 atoms, 6 k-points, spin-polarised, 30 steps): 3.8 min on 16 vCPUs (AMD EPYC).", "r²SCAN+rVV10 single point, 4 runs (spin-polarised): from 16 s (71 atoms, 12 k-points) to 2.4 min (141 atoms, 18 k-points) on 16 vCPUs (AMD EPYC), summing to 3.7 min.", "r²SCAN+rVV10 relaxation in a fixed cell (142 atoms, 6 k-points, spin-polarised, 40 steps): 42 min on 16 vCPUs (AMD EPYC).", "Together these used 14 vCPU-hours.", "Its runs, timed or not, include those on the perfect crystal, but not any shared ones behind its element's energy."]}}